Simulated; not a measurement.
{"formula": "Li3N", "space_group": "P6/mmm", "property": "effective masses", "method": {"name": "r²SCAN without spin–orbit coupling or phonons, as the bare bands' conductivity masses, averaged over each edge's carriers at 300 K", "program": "The DFT code and BoltzTraP2 26.3.1", "known_error": "In our tests against HSE06 with spin–orbit coupling, r²SCAN's mean masses were 8% off for the electrons of 12 semiconductors and 13% off for the holes of nine, which were mostly too light."}, "notes": ["A carrier's mass is the harmonic mean over directions.", "The distance to the next band is the least at one k-point, among the states within 0.1 eV of the edge.", "The remaining notes are on the crystal's structure and ground state.", "The gap in r²SCAN is typically 20 to 30% too narrow, by our tests."], "values": {"electron_mass_mₑ": 0.36, "electron_masses_by_direction_mₑ": {"in the ab plane": 0.38, "along c": 0.33}, "electron_density_of_states_mass_mₑ": 0.37, "effective_density_of_conduction_states_at_300_K_per_cm3": 5.7e+18, "conduction_bottom_at": "Γ", "distance_to_the_next_conduction_band_eV": "over 5", "hole_mass_mₑ": 1.5, "hole_masses_by_direction_mₑ": {"in the ab plane": 1.1, "along c": 5.2}, "hole_density_of_states_mass_mₑ": 2.9, "effective_density_of_valence_states_at_300_K_per_cm3": 1.2e+20, "valence_top_at": "A", "distance_to_the_next_valence_band_eV": 0.0}, "structure": {"cell": {"a": 3.61, "c": 3.856}, "sites": [["Li", "1a", 0, 0, 0], ["Li", "2d", "1/3", "2/3", 0.5], ["N", "1b", 0, 0, 0.5]], "relaxed_in": "r²SCAN", "starting_structure": "a measured one from the Crystallography Open Database"}, "ground_state": {"method": "r²SCAN", "program": "dft", "energy_above_hull_meV_per_atom": 0, "magnetic_order": "none"}, "notes_on_the_results": {"notes": ["Electrons, whose edge lies at Γ: 0.38 mₑ in the ab plane and 0.33 along c, with a harmonic mean of 0.36. Their density-of-states mass, with all bands and valleys, is 0.37 mₑ. At the edge's own wavevector, the next band lies 6.69 eV higher. Among the states within 0.1 eV of the edge, that vertical distance falls to about 5.05 eV.", "Two bands meet at the valence top."]}, "run_times": {"this_property": ["r²SCAN single point with band energies, 5 runs (4 atoms, 294 k-points): from 4 s (bands at 114 k-points) to 5 s (bands at 149 k-points) on 4 vCPUs (AMD EPYC), summing to 21 s.", "BoltzTraP2, band interpolation and Boltzmann transport (4 atoms, 3 bands, 377 irreducible k-points): 10 s on 4 vCPUs (Intel Xeon).", "Together these used 2.1 vCPU-minutes."]}}